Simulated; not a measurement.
{"formula": "BaAgP", "space_group": "P6_3/mmc", "property": "lattice thermal conductivity", "of": {"temperature_K": 300}, "method": {"name": "the phonons' Boltzmann equation with three-phonon, four-phonon and isotope scattering, and wave-like tunnelling between branches, on forces from r²SCAN+rVV10", "program": "The DFT code, phono3py 4.13 and FourPhonon 1.3, with our own scripts for the force constants", "known_error": "In our test of r²SCAN near 300 K on 44 crystals that are bonded in three dimensions, it lay typically 13% above single crystals' measured values and 50% above polycrystals', and one in ten was off by a factor of 2."}, "notes": ["The conductivity is a mean over directions, for the perfect lattice as it is at 0 K, whether or not that survives to this temperature.", "The force constants were fitted to the forces in 92 randomly displaced supercells, with Born charges found by perturbation theory with r²SCAN.", "The strongest bonds set the cubic forces' share, which says little of a loosely held atom.", "The carriers' medians are weighted by the heat that each mode carries, and that of the free path needn't be the product of the other two. These medians follow whichever modes still carry the heat, so more scattering can raise them.", "Branches are counted from the lowest at each wavevector.", "The phonons' mesh has 2,025 wavevectors, and a listed mode's share of the heat is that of all its equivalent wavevectors together. The modes nearest Γ also stand for the longer waves that the mesh misses, so their shares, and those of the lowest frequencies, depend on the mesh.", "Tunnelling between branches is in the conductivity, and is left out of the shares of the heat and of the medians.", "The grains' walls are taken to scatter every phonon. The values by axis within one grain have the bulk crystal's tunnelling.", "Wavevectors q are in the reciprocal axes of the conventional cell."], "caution": "The crystal's structure or ground state is in some doubt; see the notes after the results.", "values": {"conductivity_W_per_m_K": 4.3, "conductivity_by_axis_W_per_m_K": {"a": 4.3, "b": 4.3, "c": 4.4}, "isotopically_pure_conductivity_W_per_m_K": 4.3, "conductivity_in_100_nm_grains_W_per_m_K": 3.1, "conductivity_by_axis_within_one_100_nm_grain_W_per_m_K": {"a": 3.1, "b": 3.1, "c": 3.2}, "frequency_below_which_heat_is_carried_in_100_nm_grains_cm-1": {"50%": 72, "90%": 121}, "percent_of_heat_by_the_lowest_three_branches_in_100_nm_grains": 43, "lattice_thermal_diffusivity_mm2_per_s": 2.8, "isochoric_heat_capacity_MJ_per_m3_K": 1.55, "heat_carriers": {"median_free_path_nm": 23, "median_speed_km_per_s": 1.8, "median_lifetime_ps": 13, "percent_of_heat_capacity_that_carries_half_the_heat": 3.1}, "frequency_below_which_heat_is_carried_cm-1": {"50%": 61, "90%": 109}, "percent_of_heat_by_frequency_cm-1": {"0 to 20": 11, "20 to 40": 21, "40 to 60": 17, "60 to 80": 16, "80 to 100": 20, "100 to 120": 8, "120 to 140": 1, "140 to 160": 1, "160 to 180": 1, "over 180": 5}, "percent_of_heat_by_branch": {"1": 16, "2": 16, "3": 21, "4": 5, "5": 9, "6": 7, "7 to 18": 26}, "modes_that_carry_the_most_heat": [{"branch": 3, "at": "q = (1/15, 0, 1/9)", "equivalent_wavevectors": 12, "frequency_cm-1": 30, "speed_km_per_s": 4.2, "lifetime_ps": 32, "percent_of_heat": 3.3}, {"branch": 3, "at": "q = (1/15, 0, 0)", "equivalent_wavevectors": 6, "frequency_cm-1": 26, "speed_km_per_s": 4.4, "lifetime_ps": 45, "percent_of_heat": 3.3}, {"branch": 1, "at": "q = (1/15, 0, 1/9)", "equivalent_wavevectors": 12, "frequency_cm-1": 16, "speed_km_per_s": 2.2, "lifetime_ps": 85, "percent_of_heat": 2.5}, {"branch": 3, "at": "q = (0, 0, 1/9)", "equivalent_wavevectors": 2, "frequency_cm-1": 15, "speed_km_per_s": 3.7, "lifetime_ps": 180, "percent_of_heat": 2.2}, {"branch": 2, "at": "q = (1/15, 0, 0)", "equivalent_wavevectors": 6, "frequency_cm-1": 15, "speed_km_per_s": 2.5, "lifetime_ps": 92, "percent_of_heat": 2.1}, {"branch": 2, "at": "q = (1/15, 0, 1/9)", "equivalent_wavevectors": 12, "frequency_cm-1": 18, "speed_km_per_s": 2.4, "lifetime_ps": 51, "percent_of_heat": 1.8}, {"branch": 3, "at": "q = (1/15, 0, 2/9)", "equivalent_wavevectors": 12, "frequency_cm-1": 40, "speed_km_per_s": 3.8, "lifetime_ps": 22, "percent_of_heat": 1.5}, {"branch": 1, "at": "q = (1/15, 0, 2/9)", "equivalent_wavevectors": 12, "frequency_cm-1": 23, "speed_km_per_s": 2.1, "lifetime_ps": 60, "percent_of_heat": 1.3}], "heat_capacity_weighted_anharmonic_linewidth_percent_of_frequency": 1.3, "cubic_forces_at_classical_thermal_displacements_percent_of_harmonic": 21, "four_phonon_percent_of_heat_carrying_phonons_scattering": 13, "tunnelling_percent_of_conductivity": 2}, "structure": {"cell": {"a": 4.482, "c": 8.865}, "sites": [["Ba", "2a", 0, 0, 0], ["Ag", "2c", "1/3", "2/3", 0.25], ["P", "2d", "1/3", "2/3", 0.75]], "relaxed_in": "r²SCAN+rVV10", "starting_structure": "a measured one from the Crystallography Open Database"}, "ground_state": {"method": "r²SCAN+rVV10", "program": "dft", "energy_above_hull_meV_per_atom": 0, "magnetic_order": "none"}, "notes_on_the_results": {"notes": ["The conductivity would be 18% higher without four-phonon scattering, and 2% lower in the relaxation-time approximation.", "Our own correction for the longest sound waves, which phono3py's mesh samples poorly, gives 7% of the conductivity.", "By the fitted force constants, the lowest optical mode at Γ is 72 cm⁻¹, moving the atoms mostly perpendicular to c, with 100% of its kinetic energy on Ba; and the lowest mode of the waves that double the cell, at A, is 42 cm⁻¹, moving the atoms mostly perpendicular to c, with 52% of its kinetic energy on Ba and 39% on Ag.", "A separate calculation of its harmonic spectrum, by frozen waves, found no imaginary mode at its own wavevectors.", "The remaining notes are on the crystal's structure and ground state.", "In r²SCAN+rVV10, a gap as narrow as this crystal's is often half the real one, or less."]}, "run_times": {"this_property": ["Drawing of randomly displaced supercells: 1 s on 4 vCPUs (AMD EPYC).", "r²SCAN+rVV10 single point, 67 runs: from 20 s (18 atoms, 54 k-points) to 2.7 min (30 atoms, 36 k-points) on 4 vCPUs, summing to 76 min.", "r²SCAN+rVV10 single point, 9 runs: from 3 s (24 atoms, 48 k-points) to 4 s (30 atoms, 64 k-points) on one H100 GPU, summing to 30 s.", "r²SCAN+rVV10 single point, 20 runs: from 9 s (18 atoms, 54 k-points) to 72 s (30 atoms, 36 k-points) on 16 vCPUs, summing to 7.5 min.", "r²SCAN DFPT permittivity and Born charges with their ground state (6 atoms, 196 k-points, 484-point k-mesh for the density and further k-points of its own for the field's response): 2.6 min on 4 vCPUs (Intel Xeon Platinum 8375C).", "phono3py and FourPhonon, phonon Boltzmann transport with three-phonon scattering and randomly sampled four-phonon processes, after a fit of force constants to given forces (6 atoms, 2,025 three-phonon q-points): 2.4 min on 16 vCPUs (Intel Xeon).", "Together these used 7.9 vCPU-hours and 30 s of an H100."]}}